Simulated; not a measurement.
{"formula": "Nb3Mn", "space_group": "Immm", "property": "plasma frequency and Fermi velocity", "method": {"name": "r²SCAN", "program": "The DFT code and BoltzTraP2 26.3.1", "known_error": "In our tests on 28 metals, its plasma frequencies missed the measured ones by 13% in the median and were mostly too high, most of all in the magnets Fe and FeSn, at 1.7 and 2.6 times the measured."}, "notes": ["BoltzTraP2 interpolated the bands from 3634 irreducible k-points. The sums over the Fermi surface are at 300 K, without spin–orbit coupling. The plasma frequency is Drude's, unscreened. All electrons are taken to have one mean free path λ, which isn't calculated. Correlations that make electrons heavier are left out.", "These are the figures of the magnetic order that is given, and can change much with that order.", "The remaining notes are on the crystal's structure and ground state.", "r²SCAN can give a metal moments that are too large, or that the real one lacks, and can choose the wrong order."], "caution": "The crystal's structure or ground state is in some doubt; see the notes after the results.", "values": {"plasma_frequency_eV": 4.46, "rms_fermi_velocity_1e5_m_per_s": 3.66, "resistivity_times_mean_free_path_1e-16_ohm_m2": 9.95, "lowest_plasma_frequency_eV": 3.58, "highest_plasma_frequency_eV": 5.5, "resistivity_times_mean_free_path_along_best_axis_1e-16_ohm_m2": 6.89, "resistivity_times_mean_free_path_along_worst_axis_1e-16_ohm_m2": 15.0}, "structure": {"cell": {"a": 3.296, "b": 4.618, "c": 8.868}, "sites": [["Nb", "2a", 0, 0, 0], ["Nb", "4j", 0.5, 0, 0.2498], ["Mn", "2c", 0.5, 0.5, 0]], "relaxed_in": "r²SCAN", "starting_structure": "a calculated one from the Alexandria database"}, "ground_state": {"method": "r²SCAN", "program": "dft", "energy_above_hull_meV_per_atom": 85, "magnetic_order": "antiferromagnetic"}, "notes_on_the_results": {"notes": ["The plasma frequency is 5.50 eV along a, 4.07 along c and 3.58 along b, with a root mean square of 4.46. On their own k-mesh, these sums have 0.96 states per eV and atom at the Fermi level.", "The resistivity times λ is 6.89 × 10⁻¹⁶ Ω m² along a, 11.2 along c and 15.0 along b, with a harmonic mean of 9.95.", "The remaining notes are on the crystal's structure and ground state.", "In its magnetic order, a distortion strains the crystal by up to 0.9%, which is averaged out in the structure that is given."]}, "run_times": {"this_property": ["r²SCAN single point with band energies, 12 runs (8 atoms, 675 k-points, spin-polarised): from 19 s (bands at 447 k-points) to 40 s (bands at 726 k-points) on 16 vCPUs (AMD EPYC), summing to 6.4 min.", "BoltzTraP2, band interpolation and Boltzmann transport, 3 runs (8 atoms): from 6 s (16 bands, 184 irreducible k-points) to 13 s (18 bands, 1,256 irreducible k-points) on 4 vCPUs (AMD EPYC), summing to 26 s.", "BoltzTraP2, band interpolation and Boltzmann transport (8 atoms, 18 bands, 3,634 irreducible k-points): 41 s on 32 vCPUs (Intel Xeon).", "Together these used 2.1 vCPU-hours."]}}